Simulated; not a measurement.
{"formula": "SrAgIrF6", "space_group": "P-31c", "property": "vacancy", "of": {"defect": "Ir vacancy", "charge": 0}, "method": {"name": "r²SCAN supercell, relaxed in a fixed cell", "program": "dft", "known_error": "In 25 pure metals the vacancy's energy was 0.3 eV from the measured one on average and up to 1.1 eV off, and five vacancies other than O's in compounds with a gap were 0.2 to 1.1 eV too low; no alloy or metallic compound was checked, and of magnetic compounds only two oxides, whose O vacancies were 0.3 and 0.9 eV too high."}, "notes": ["Only the neutral defect was calculated, though in a crystal with a gap a charged one may cost less.", "The values leave out spin–orbit coupling.", "The remaining notes are on the crystal's structure and ground state.", "r²SCAN puts Cu's and Ag's filled d levels too high, so such a compound's gap is typically 1 to 2 eV too narrow, and can close.", "With spin–orbit coupling a gap in r²SCAN is usually too narrow, so it needn't be nearer the real one than the gap without."], "caution": "The crystal's structure or ground state is in some doubt; see the notes after the results.", "structure": {"cell": {"a": 6.322, "c": 7.324}, "sites": [["Ag", "2b", 0, 0, 0], ["Sr", "2c", "1/3", "2/3", 0.25], ["Ir", "2d", "2/3", "1/3", 0.25], ["F", "12i", 0.0542, 0.3839, 0.6206]], "relaxed_in": "r²SCAN", "starting_structure": "a calculated one from the Alexandria database"}, "values": {"formation_energy_with_its_atom_put_in_its_element_eV": null, "element_as": null, "change_of_net_moment_muB": null}, "ground_state": {"method": "r²SCAN", "program": "dft", "energy_above_hull_meV_per_atom": 76, "magnetic_order": "none"}, "notes_on_the_results": {"notes": ["Its energy isn't settled. Of the 72 atoms over 5.2 Å away, it moves 24 by more than the 0.5 Å that is allowed. The largest such move is F's 2.52 Å, so the supercell may be too small for it, or the crystal unstable. The crystal itself has a lower form, into which the defect lets it relax. With the atom put back, the supercell of 108 atoms relaxes to 16 meV per atom under the crystal, or 1.73 eV in all. There F has moved furthest, by 2.73 Å, and to within 0.1 Å the space group is P1. It changes the moments of atoms over 5.2 Å away by up to 0.4 μB, so either its own holes or electrons have settled far from it, or the whole supercell has turned magnetic. In a supercell of 108 atoms that repeats every 10.9 Å, the calculation gave −0.77 eV for the vacancy, against fcc Ir (space group Fm-3m). The vacancy is set against the supercell relaxed without it, which lies 1.73 eV under the undistorted crystal. The cell's net moment changed by 3.00 μB. A lone vacancy's energy in this crystal may be very different, so nothing here counts as a value. A learned potential (PET-OMat) finds the crystal itself ready to distort, as DFT does, so DFT started from the undistorted crystal. There was no general search for other minima, and one may be lower. Six further starting structures for DFT had a new bond or two between the vacancy's anions, or one anion moved into the empty site. One of the first kind gave the lowest form, though those anions moved apart again. Its lead over the other forms may include the crystal's own gain.", "The remaining notes are on the crystal's structure and ground state.", "The crystal's relaxation moved far from the starting structure."]}, "run_times": {"this_property": ["The learned potential PET-OMat, relaxations of a supercell with a vacancy (107 atoms, 1 defect position): 4.4 min on 16 vCPUs (AMD EPYC).", "r²SCAN relaxation in a fixed cell, 15 runs (9 k-points): from 46 s (107 atoms, 9 steps) to 9.3 min (107 atoms, 21 steps) on 16 vCPUs, summing to 63 min.", "r²SCAN single point, 30 runs: from 47 s to 5.7 min (both of those: 107 atoms, 9 k-points, spin-polarised) on 16 vCPUs, summing to 72 min.", "r²SCAN single point, 2 runs (18 atoms): 19 s (108 k-points) and 35 s (54 k-points) on 4 vCPUs (Intel Xeon).", "Together these used 37 vCPU-hours.", "Its runs, timed or not, include those on the perfect crystal, but not any shared ones behind its element's energy."]}}